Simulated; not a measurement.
{"film": "Ir", "face": "Ir(100)", "precursor": "Ir(hfac)(CO)2", "co_reactants": ["SiH4"], "abbreviations": {"Hhfac": "hexafluoroacetylacetone (enol), C5H2O2F6", "hfac": "hexafluoroacetylacetonate, C5HO2F6"}, "about": "A calculated cycle of thermal atomic layer deposition (ALD), in growth on one face of the film itself, so it says nothing of nucleation on another material. Its values are calculated, and use a measurement only where they say so. The precursor and the process may never have been tried, and volatility wasn't calculated. * marks an adsorbed species, (g) a gas and (s) a solid. Formulas show which atoms are joined, and no multiple bonds.", "caveat": "In rev-vdW-DF2's tests of this slab with Cl, CO and an adatom, a finer k-mesh than the energies' moved an energy of adsorption by up to 0.009 eV (0.5%), a wider cell (where the site was the same) by 0.02 eV (0.9%), and more held layers by 0.06 eV (3.3%), where the percentages are of those energies' mean size. This face is as it was cut. A real clean Ir(100) takes on a denser, nearly hexagonal top layer, which many adsorbates undo, and which wasn't calculated.", "series": ["Thermal ALD on Ir(100) with SiH4, in which the metal's precursor changes", "Thermal ALD on Ir(100) from Ir(hfac)(CO)2, in which the co-reactant changes", "Thermal ALD from Ir(hfac)(CO)2 and SiH4, in which the film or its face changes"], "conditions": "Ir(hfac)(CO)2 at 10 Pa for 2 s, then SiH4 at 100 Pa for 10 s, each followed by 5 s in vacuum.", "method": {"slab": "The slab was cut from the crystal at rev-vdW-DF2's lattice (a = 3.859 Å), and is 7.7 Å thick, with its lowest 60% of atoms held. In rev-vdW-DF2 its surface energy is 22% above that of the lowest face that was tried, (111).", "dft": "Plane-wave PAW DFT in our DFT code. Each adsorbed fragment and each step was calculated alone on a slab about 11 to 14 Å wide. Learned potentials proposed poses and paths, and rev-vdW-DF2 gave the structures and the adsorbates' harmonic vibrations. r²SCAN+rVV10, optB88-vdW and RPBE are single points on those. optB88-vdW is close kin to rev-vdW-DF2, so their agreement shows little. RPBE has no dispersion, and can leave a molecule unbound on those structures, which acts as a false barrier to its landing, so its kinetics means little for bulky precursors.", "network": "The steps were listed by rule: the loss of each ligand, the scissions of small fragments, chosen transfers of H and of ligands, and the ways to volatile products. A step outside that list may be faster. A metal complex or silane that any of our cycles doses is taken only in the pose in which it lands, even where a step makes it on the face. Some have a form that is lower by 0.2 to about 2 eV, so such a step can be far too slow. A larger ligand breaks down only by the one or two routes that a rough search with the learned potential PET-MAD found easiest, and takes H in one order. That choice matters: for one Ru precursor, adding other cycles' carbon fragments cut the growth 7 to 600 times, and the precursor's own deposition thousands of times.", "rates": "Harmonic transition-state theory, on the adsorbates' own modes less a saddle's lowest, with those under 50 cm⁻¹ raised to that, and ideal gases with their full entropy. There's no tunnelling, and equivalent paths count once. Diffusion and a molecule's landing in its adsorbed state are assumed to have no barrier. An atom joins or leaves a solid, with no barrier, as a bare adatom. On a flat face a lone one usually lies well above the solid, so the last ligand may leave more easily at a real step or island. A metal atom can also do so with one of the face's O, as at a kink, and in a further run with one halogen. Either can give etching, which may or may not be real. Where DFT's layers of a compound film's own elements, or of Al or Zn, gather into islands, atoms also pass straight between those and the solids, which can speed etching as well as growth, though a step's values are a lone adatom's. Other atoms first have to leave theirs.", "simulation": "Our own mean-field rate equations, with 15 sites a nm² and nothing fitted to measurements, ran from the clean face for up to 100 cycles. Residues can go on building up for thousands, so even a growth that isn't marked as still changing may later fall, or stop. By-products never return, one with a metal, Si or B but no C or H leaves no faster than its vapour pressure in that functional allows (where it isn't also a reactant, and the calculated solids and 100 Pa of O2 can make it up; RPBE's is often many powers of ten above the others', and can give false etching), and the face keeps its structure. In a cycle, residues stay on top and block the face, and a solid that their chemical potentials favour is only noted. The precursor was also run by itself, on the steps that all its cycles on this face share, and once more with its metal's carbides, nitrides, oxides and phosphides free to grow and one atomic layer of the film within reach. Any carbon of its own can also become graphite, with no barrier, in a third such run, and in no other. In those three its own O, and its N except on a nitride, are crowded as its other fragments are. No other solid has a surface of its own, so the model can miss the growth of an oxide that ends a real window. The cycles ended sooner only where they repeated exactly, or were very slow to integrate. Any others are marked as still changing if their deposit varied by over 5% plus 0.005 atoms a nm² in the last 30, unless they swing. A swing's mean can depend on the time steps. Si or B that nothing takes up stays adsorbed, so its dose limits itself by assumption. Bare foreign adatoms that are under 1e-20 a site name no solid, unless the face also holds islands of them, or bare carbon chains.", "crowding": "A fragment's binding weakens as in DFT's layers of it, or of one with the same two or more atoms other than H, and steeply beyond the densest, which a small cell can make too sharp for a large ligand. Any other, and NH3, is raised by the layer's spreading pressure times its van der Waals footprint, and if it's volatile by at most its binding. Any attraction in DFT's layers is left out, unless single atoms gather into islands. A gas with a calculated vapour pressure counts as volatile above 1e-4 Pa, a sharp switch that can itself start or stop the growth. Only this cycle's own layers lend their curves, so another cycle on this face may crowd the same fragment differently. A molecule that may lie on top of the layer takes almost no room, so one that evaporates slowly can pile up past a layer. A metal complex's saddle is raised as its reactants are, and any other by the mean of its two sides. There are no hydrogen bonds between unlike species, so NH3 and H2O are hindered too much. In 5678 of our rev-vdW-DF2 calculations of a fragment or a saddle in a layer of another, made after this rule was chosen, the mean rise was 0.52 eV, and 0.80 eV by this rule, whose mean error was 0.50 eV (77% of the rises' mean size). 40% of those layers were of O, CO, Cl or F, and 75% on pure metals. A full layer can jam, since a step's products need their whole size in it, which can give a false lack of growth. Growth can be very sensitive to those sizes: making one residue 7% smaller cut one cycle's a hundredfold, and giving fragments that differ only in H their own sizes, in place of one, moved some onsets by over 200 K, in several functionals alike. The model also assumes that H crowds only H, that bare metal atoms crowd only each other, that a co-reactant's own O, N, halogen, Si, B, Al or Zn species crowd only each other (but for O beside a halide or oxide precursor), and that all the rest crowd each other. In DFT's layers those groups do crowd each other. The assumption stands in for a real layer's defects and for reactions on top of it, so the groups' amounts can add up to more than a real face holds. One further run has a single group. Where a layer was calculated in two cells, and its lone fragment binds more strongly in the wider one than in the narrower, that gain is left out, as is any smaller repulsion."}, "checks_against_measurements": ["This model missed our pass mark against published processes (70% of each outcome right, and temperatures within 50 K, better than guessing their median and 75% in order). So did an earlier version, whose cases guided its changes. It ran at its own doses, on flat faces, and is fitted to no case, but wasn't built blind to any. Growth counted, self-limited or not, at any temperature that the paper tried, unless one foreign solid stayed favoured. The figures are rev-vdW-DF2's. Its new cases are too few for a pass. Of 6 processes that grew the metal, it grew it in 3, but all of those are just old cases with one more dose. In 6 that grew an oxide or a nitride, it grew no metal, but nothing else either. For 7 precursors, its temperatures of decomposition were a mean 219 K from the published ones (42% of the absolute temperature; +162 K with its sign), or 120 K (23%; +40 K) if their carbon can become graphite, against 85 K for guessing their median. Many of the published ones are only upper bounds, and one is disputed. On the old cases, which are no test of the changes, it grew the metal in 19 of the 24 that did (RPBE in 4, and rev-vdW-DF2 in 2 if every adsorbate crowds every other), and wrongly in 3 of the 11 that didn't. It was off by 78 K (16%; +58 K) in 18 lowest reported temperatures of growth, against 47 K for guessing, and by 267 K (50%; +255 K) in 8 of decomposition, or 126 K (24%; +37 K) with graphite, against 86 K. Temperatures outside 50 to 650 °C count as those ends, and without graphite 9 of the 15 precursors didn't decompose below 650 °C. Most of the processes that grew the metal burn the ligands of Ru, Rh or Ir, and none confirms the model's growth from a chloride, or of a silicide or an aluminide.", "The model also missed our pass mark on published processes for Co, Cu, Ni, Pt, W and four nitrides, with no silicide or aluminide among them. They were listed beforehand, but the model was then changed after runs on closely related cycles, and a few weren't calculated. In rev-vdW-DF2 it grew the metal in 13 of 15 that did (7 if every adsorbate crowds every other, and 4 in RPBE), though two of those were only a Cu precursor's own decomposition. The count stayed at 13 until more of nitrogen's steps were added, which made it 14, but that came after these results had been seen, so the gain is no test. It grew the metal in just 2 of 12 more that had been set aside as poorer tests. It grew a conducting nitride in 2 of 10 that did, and only from 450 °C. Of 28 that gave an oxide, another nitride or nothing, it wrongly grew the conductor in 11 (4 with that crowding), and nothing in 14. With O₂ or O₃ as the only co-reactant, all 12 processes of Co, Cu, Ni and W really gave oxides, but it gave the metal in 7. It was off by a mean 122 K (23% of the absolute temperature; +89 K with its sign) in 11 lowest reported temperatures of growth, most of all on the nitrides, against 79 K for guessing their median. In 11 temperatures of decomposition, many only bounds and none on Cu or Ni, it was off by 264 K (51%; +264 K), or 135 K (26%; +84 K) with graphite, against 66 K. Those figures count as 650 °C the 2 that didn't grow below that, and the 7 that didn't decompose (1 with graphite).", "Against the tabulated enthalpies of 26 whole reactions of 12 precursors (halides, carbonyls and RuO₄), for each molecule of precursor, the mean absolute error was 1.57 eV (47% of the mean size) in rev-vdW-DF2, 1.59 (47%) in r²SCAN+rVV10, 1.94 (57%) in optB88-vdW and 1.76 (52%) in RPBE. Every one was too far uphill in every method, so the methods' spread doesn't show this error. VASP repeated three of them in all but RPBE, and was a further 0.05 to 0.36 eV uphill (2% to 13% of the error). In rev-vdW-DF2, 93 differences between them of over 0.3 eV (5.1 on average) were 15% off, and 95% had the right sign. So rev-vdW-DF2 missed our pass mark (0.5 eV and 15%). For 3 that burn two precursors' ligands, the mean absolute error was 5.53 eV (8.9% of the mean size) in rev-vdW-DF2, 4.46 (7.1%) in r²SCAN+rVV10, 5.67 (9.1%) in optB88-vdW and 4.88 (7.8%) in RPBE. So rev-vdW-DF2 missed our pass mark (the same).", "Against 15 barriers of small molecules on Ru, Rh, Ir and NiAl, derived from measurements (three are those of functionals that match molecular beams, one of them RPBE), the mean absolute error was 0.41 eV (46% of the mean size) in rev-vdW-DF2, 0.50 (55%) in r²SCAN+rVV10, 0.35 (39%) in optB88-vdW and 0.16 (18%) in RPBE. On average rev-vdW-DF2 put the 7 from the gas 0.56 eV (77%) too low, the 5 splittings on the surface 0.29 eV (31%) too low and the 3 recombinations 0.28 eV (22%) too high. In rev-vdW-DF2, 29 differences between them of over 0.2 eV (0.87 on average) were 58% off, and 86% had the right sign. So rev-vdW-DF2 missed our pass mark (0.2 eV and 25%, with differences under 50% off and 85% right in sign). RPBE met it. Trends between faces are barely tested. No measured case had a halogen, a precursor or a large ligand, or was on Mo or a silicide.", "Against 9 binding energies of H, O and small molecules on Ru, Rh and Ir, derived from measurements, the mean absolute error was 0.33 eV (29% of the mean size) in rev-vdW-DF2, 0.49 (43%) in r²SCAN+rVV10, 0.33 (29%) in optB88-vdW and 0.29 (25%) in RPBE. In rev-vdW-DF2, all of them were too strong. RPBE's error is mostly that of NH₃ and two alkanes, which it binds too weakly or not at all. In rev-vdW-DF2, 7 differences between them of over 0.2 eV (0.61 on average) were 25% off, and 100% had the right sign. So rev-vdW-DF2 missed our pass mark (0.2 eV and 25%, with differences under 50% off and 85% right in sign). Trends between faces are barely tested. No measured case had a halogen, a precursor or a large ligand, or was on Mo or a compound."], "this_network": {"fragments": 66, "steps": {"with a saddle": 81, "with no saddle on their lowest proposed path": 7, "with an estimated top": 2, "dropped, since a fragment of theirs falls apart by itself": 5, "left out for want of a value": 1}, "layers": 14, "left_out": ["C2H5* → CH3* + CH2*"]}, "how_steps_are_given": "Each functional's list is the reaction energy and the barrier (electronic, in eV), and log10 of the rate constant per second at 200, 300 and 400 °C. All are for the bare face, and count from reactants that lie apart, so crowding changes them. A rate is the constant times each reactant's coverage, and a landing's is for one site at its dose's pressure. The bonds and the prefactor are rev-vdW-DF2's, and the prefactor goes with the electronic barrier at 300 °C. The lists of fastest steps rank only scissions, chosen transfers and desorption, and not additions or most other reverse steps, which may be faster.", "cycle": {"simulation": "rev-vdW-DF2's at 400 °C", "outcome": "no growth of Ir, with solid Si favoured", "route": "A closed route for one unit of film, which doesn't run at any useful rate. It's pieced together from the commonest steps in any of that simulation's cycles, with a preference for taking up a co-reactant and for ordinary by-products.", "net": {"reaction": "Ir(hfac)(CO)2(g) + 1/2 SiH4(g) → Ir(s) + 1/2 SiH3OC(CF3)(CHC(CF3)(O))(g) + 1/2 Hhfac(g) + 2 CO(g)", "electronic energy, and free energy at 200, 300 and 400 °C with each gas at 1 bar, in eV": {"rev-vdW-DF2": [-0.25, -0.49, -0.73], "r²SCAN+rVV10": [1.05, -0.17, -0.41, -0.64], "optB88-vdW": [1.04, -0.18, -0.42, -0.66], "RPBE": [1.18, -0.04, -0.28, -0.52]}, "by_other_methods": {"about": "Enthalpy at 298 K, partly from measurement. The gases and the solid's free atoms are in each method, in Gaussians, with rev-vdW-DF2's vibrations. The atoms condense by their elements' measured enthalpies of sublimation (CRC Handbook, 2000), and a compound forms from its elements in rev-vdW-DF2. It has no spin–orbit coupling, whose lowering of a heavy atom would put deposition further downhill. No rate or simulation uses it. Against the tabulated enthalpies of 12 reductions of gaseous halides and oxides by H₂, the mean absolute error was 0.46 eV (20% of the mean size) in ωB97M-V, 0.55 (23%) in ωB97M(2) and 0.35 (15%) in CCSD(T). So ωB97M-V missed our pass mark (0.5 eV and 15%). On the 26 reactions by which the slabs' methods were checked, the mean absolute error was 0.72 eV (21% of the mean size) in ωB97M-V, 0.85 (25%) in ωB97M(2) and 0.32 (9.4%) in CCSD(T). On the 3 that burn ligands, the mean absolute error was 1.68 eV (2.7% of the mean size) in ωB97M-V, 1.68 (2.7%) in ωB97M(2) and 0.32 (2.1%) in CCSD(T) (on the 1 that gave a value). No scored case had Rh or Ir.", "enthalpy_at_25_°C_eV": {"CCSD(T)": 0.6, "ωB97M-V": 0.26, "ωB97M(2)": 1.06}}}, "doses": [{"dose": "Ir(hfac)(CO)2", "sum": "Ir(hfac)(CO)2(g) → Ir(s) + 1/2 Hhfac(g) + 1/2 CC(CF3)O* + 1/2 CF3CO* + 2 CO(g)", "steps": [{"step": "Ir(hfac)(CO)2(g) → Ir(hfac)(CO)2*", "rev-vdW-DF2": [-3.51, 0.0, 3.6, 3.5, 3.5], "r²SCAN+rVV10": [-4.24, 0.0, 3.6, 3.5, 3.5], "optB88-vdW": [-3.48, 0.0, 3.6, 3.5, 3.5], "RPBE": [-0.96, 0.0, 3.6, 3.5, 3.5]}, {"step": "Ir(hfac)(CO)2* → Ir(hfac)(CO)* + CO*, with no saddle by assumption", "note": "Many starts of Ir(hfac)(CO)2* fell apart as they relaxed on the learned potential PET-MAD, so the simulation lets it split and rejoin with no saddle, beside any path that has one. DFT didn't test that.", "reaction_energy_eV": {"r²SCAN+rVV10": -0.99, "optB88-vdW": -0.78, "RPBE": -0.8}}, {"step": "Ir(hfac)(CO)* → Ir(hfac)* + CO*", "rev-vdW-DF2": [0.02, 0.42, 8.1, 8.9, 9.5], "r²SCAN+rVV10": [-0.07, 0.46, 7.7, 8.6, 9.2], "optB88-vdW": [0.02, 0.38, 8.6, 9.3, 9.8], "RPBE": [0.12, 8.1, 8.9, 9.4], "bonds_at_the_saddle": "Ir–C 2.54 Å", "log10_prefactor": 12.6}, {"step": "Ir(hfac)* → Ir(CF3C(O)CC(CF3)O)* + H*", "times": "1/2", "rev-vdW-DF2": [-0.32, 0.82, 6.3, 7.6, 8.6], "r²SCAN+rVV10": [-0.35, 0.86, 5.9, 7.3, 8.3], "optB88-vdW": [-0.29, 0.88, 5.6, 7.0, 8.1], "RPBE": [0.74, 7.1, 8.3, 9.1], "bonds_at_the_saddle": "C–H 1.48 Å", "log10_prefactor": 14.8}, {"step": "Ir(hfac)* + H* → Ir* + Hhfac*", "times": "1/2", "note": "Its top isn't a converged saddle, but is held where a learned potential's was.", "rev-vdW-DF2": [-0.02, 1.21, 1.1, 3.3, 4.9], "r²SCAN+rVV10": [1.54, -2.5, 0.4, 2.4], "optB88-vdW": [-0.05, 1.13, 1.9, 4.0, 5.5], "RPBE": [-0.13, 0.84, 4.9, 6.5, 7.6], "log10_prefactor": 13.9}, {"step": "Ir(CF3C(O)CC(CF3)O)* → Ir* + CF3C(O)CC(CF3)O*", "times": "1/2", "rev-vdW-DF2": [0.0, 3.1, 5.0, 6.3], "r²SCAN+rVV10": [-0.06, 1.08, 2.0, 4.0, 5.4], "optB88-vdW": [0.03, 0.89, 4.0, 5.7, 6.9], "RPBE": [0.08, 0.82, 4.8, 6.3, 7.4], "bonds_at_the_saddle": "Ir–O 2.90 Å", "log10_prefactor": 13.5}, {"step": "Hhfac* → Hhfac(g)", "times": "1/2", "rev-vdW-DF2": [2.43, 2.43, -6.0, -1.5, 1.6], "r²SCAN+rVV10": [3.06, 3.06, -12.7, -7.1, -3.2], "optB88-vdW": [2.43, 2.43, -6.0, -1.5, 1.6], "RPBE": [0.41, 0.41, 13.0, 13.1, 13.1], "log10_prefactor": 19.9}, {"step": "CF3C(O)CC(CF3)O* → CC(CF3)O* + CF3CO*", "times": "1/2", "rev-vdW-DF2": [-0.22, 0.98, 3.0, 4.7, 6.0], "r²SCAN+rVV10": [-0.14, 1.1, 1.7, 3.7, 5.1], "optB88-vdW": [-0.19, 0.95, 3.3, 5.0, 6.2], "RPBE": [-0.41, 0.9, 3.8, 5.4, 6.5], "bonds_at_the_saddle": "C–C 2.11 Å", "log10_prefactor": 13.3}, {"step": "CO* → CO(g)", "times": "2", "rev-vdW-DF2": [2.24, 2.24, -7.5, -3.5, -0.7], "r²SCAN+rVV10": [2.48, 2.48, -10.0, -5.6, -2.5], "optB88-vdW": [2.2, 2.2, -7.1, -3.2, -0.4], "RPBE": [1.87, 1.87, -3.6, -0.3, 2.0], "log10_prefactor": 16.2}, {"step": "Ir* → Ir(s)", "reaction_energy_eV": {"rev-vdW-DF2": -0.85, "r²SCAN+rVV10": -0.91, "optB88-vdW": -0.74, "RPBE": -0.7}}]}, {"dose": "SiH4", "sum": "1/2 CC(CF3)O* + 1/2 CF3CO* + 1/2 SiH4(g) → 1/2 SiH3OC(CF3)(CHC(CF3)(O))(g)", "steps": [{"step": "SiH4(g) → SiH* + 3 H*", "times": "1/2", "note": "No minimum was found for SiH4*, whose pieces stand for it.", "rev-vdW-DF2": [-4.91, 0.0, 5.2, 5.1, 5.1], "r²SCAN+rVV10": [-5.67, 0.0, 5.2, 5.1, 5.1], "optB88-vdW": [-4.6, 0.0, 5.2, 5.1, 5.1], "RPBE": [-4.09, 0.0, 5.2, 5.1, 5.1]}, {"step": "CC(CF3)O* + H* → CHC(CF3)O*", "times": "1/2", "rev-vdW-DF2": [-0.24, 0.71, 5.3, 6.6, 7.6], "r²SCAN+rVV10": [-0.26, 0.78, 4.6, 6.1, 7.1], "optB88-vdW": [-0.31, 0.71, 5.3, 6.7, 7.6], "RPBE": [-0.17, 0.72, 5.2, 6.6, 7.5], "bonds_at_the_saddle": "C–H 1.46 Å", "log10_prefactor": 12.9}, {"step": "CHC(CF3)O* + CF3CO* → hfac*", "times": "1/2", "rev-vdW-DF2": [0.63, 1.21, -0.3, 1.9, 3.5], "r²SCAN+rVV10": [0.76, 1.35, -1.9, 0.7, 2.5], "optB88-vdW": [0.58, 1.17, 0.1, 2.3, 3.9], "RPBE": [0.61, 1.11, 0.8, 2.9, 4.3], "bonds_at_the_saddle": "C–C 2.03 Å", "log10_prefactor": 12.6}, {"step": "hfac* + SiH* + 2 H* → SiH3OC(CF3)(CHC(CF3)(O))(g)", "times": "1/2", "note": "No minimum was found for SiH3OC(CF3)(CHC(CF3)(O))*, whose pieces stand for it.", "rev-vdW-DF2": [5.96, 5.96, -44.0, -32.8, -24.9], "r²SCAN+rVV10": [7.1, 7.1, -56.2, -42.8, -33.4], "optB88-vdW": [5.65, 5.65, -40.6, -30.0, -22.5], "RPBE": [3.66, 3.66, -19.4, -12.5, -7.6], "log10_prefactor": 19.7}]}]}, "competing_reactions": {"fastest_steps_of_each_reactant_and_ligand": {"Ir(hfac)(CO)2*": [{"step": "Ir(hfac)(CO)2* → Ir(hfac)(CO)* + CO*, with no saddle by assumption", "values": "as above"}, {"step": "Ir(hfac)(CO)2* → Ir(hfac)(CO)* + CO*", "rev-vdW-DF2": [11.3, 11.5, 11.7], "r²SCAN+rVV10": [-0.99, 0.11, 11.6, 11.8, 12.0], "optB88-vdW": [-0.78, 0.13, 11.4, 11.7, 11.8], "RPBE": [-0.8, 0.12, 11.5, 11.7, 11.9], "bonds_at_the_saddle": "Ir–C 2.52 Å", "log10_prefactor": 12.8}, {"step": "Ir(hfac)(CO)2* → Ir(CF3C(O)CC(CF3)O)(CO)2* + H*", "rev-vdW-DF2": [0.6, 7.8, 8.7, 9.3], "r²SCAN+rVV10": [-0.55, 0.55, 8.3, 9.1, 9.7], "optB88-vdW": [-0.33, 0.74, 6.4, 7.5, 8.3], "RPBE": [-0.29, 5.4, 6.7, 7.6], "bonds_at_the_saddle": "C–H 1.50 Å", "log10_prefactor": 14.0}, {"step": "Ir(hfac)(CO)2* → Ir(hfac)(CO)2(g)", "rev-vdW-DF2": [3.51, 3.51, -18.6, -12.1, -7.6], "r²SCAN+rVV10": [4.24, 4.24, -26.4, -18.6, -13.1], "optB88-vdW": [3.48, 3.48, -18.3, -11.9, -7.4], "RPBE": [0.96, 0.96, 8.5, 10.3, 11.5], "log10_prefactor": 18.8}], "CO*": [{"step": "CO* → CO(g)", "values": "as above"}, {"step": "CO* → C* + O*", "rev-vdW-DF2": [0.7, 2.12, -10.3, -6.5, -3.8], "r²SCAN+rVV10": [0.64, 2.19, -11.0, -7.1, -4.3], "optB88-vdW": [0.81, 2.15, -10.7, -6.8, -4.0], "RPBE": [1.04, 2.48, -14.2, -9.7, -6.5], "bonds_at_the_saddle": "C–O 2.00 Å", "log10_prefactor": 12.1}], "hfac*": [{"step": "hfac* → CHC(CF3)O* + CF3CO*", "rev-vdW-DF2": [-0.63, 0.58, 7.2, 8.2, 9.0], "r²SCAN+rVV10": [-0.76, 0.59, 7.1, 8.1, 8.9], "optB88-vdW": [-0.58, 0.59, 7.1, 8.2, 8.9], "RPBE": [-0.61, 0.5, 8.1, 9.0, 9.6], "bonds_at_the_saddle": "C–C 2.03 Å", "log10_prefactor": 13.3}, {"step": "hfac* → CF3C(O)CC(CF3)O* + H*", "rev-vdW-DF2": [-0.17, 0.81, 5.9, 7.2, 8.1], "r²SCAN+rVV10": [-0.36, 0.73, 6.8, 7.9, 8.7], "optB88-vdW": [-0.08, 0.91, 4.9, 6.4, 7.4], "RPBE": [-0.03, 0.89, 5.2, 6.6, 7.6], "bonds_at_the_saddle": "C–H 1.36 Å", "log10_prefactor": 14.4}]}, "the_precursor_alone": {"about": "One dose and purge of the precursor on the clean face at 400 °C, in rev-vdW-DF2's simulation.", "gases_given_off_less_taken_up_per_nm2": {"CO2(g)": 4.1, "Ir(hfac)(CO)2(g)": -2.1, "HF(g)": 2.1, "CO(g)": 0.13}, "left_on_each_nm2": {"CF*": 10}, "one_of_its_routes": "Ir(hfac)(CO)2(g) → Ir(s) + 2 CO2(g) + HF(g) + 5 CF*", "steps": [{"step": "Ir(hfac)(CO)2(g) → Ir(hfac)(CO)2*", "values": "as above"}, {"step": "Ir(hfac)(CO)2* → Ir(hfac)(CO)* + CO*, with no saddle by assumption", "values": "as above"}, {"step": "Ir(hfac)(CO)* → Ir(hfac)* + CO*", "values": "as above"}, {"step": "Ir(hfac)* → Ir(CF3C(O)CC(CF3)O)* + H*", "values": "as above"}, {"step": "Ir(CF3C(O)CC(CF3)O)* → Ir* + CF3C(O)CC(CF3)O*", "values": "as above"}, {"step": "CF3C(O)CC(CF3)O* → CC(CF3)O* + CF3CO*", "values": "as above"}, {"step": "CC(CF3)O* → CF3CO* + C*", "rev-vdW-DF2": [-0.89, 0.87, 4.0, 5.6, 6.7], "r²SCAN+rVV10": [-1.04, 0.9, 3.7, 5.4, 6.5], "optB88-vdW": [-0.82, 0.88, 3.9, 5.5, 6.7], "RPBE": [-0.73, 4.5, 6.0, 7.0], "bonds_at_the_saddle": "C–C 2.01 Å", "log10_prefactor": 13.2}, {"step": "CF3CO* → CCF3* + O*", "times": "2", "rev-vdW-DF2": [-0.25, 0.63, 6.6, 7.8, 8.6], "r²SCAN+rVV10": [-0.3, 0.69, 6.1, 7.3, 8.2], "optB88-vdW": [-0.22, 0.6, 7.0, 8.1, 8.8], "RPBE": [-0.25, 0.62, 6.8, 7.9, 8.7], "bonds_at_the_saddle": "O–C 2.03 Å", "log10_prefactor": 13.3}, {"step": "CCF3* → CCF2* + F*", "times": "2", "rev-vdW-DF2": [0.27, 1.05, 2.1, 4.1, 5.4], "r²SCAN+rVV10": [0.21, 1.12, 1.4, 3.4, 4.9], "optB88-vdW": [0.26, 1.02, 2.5, 4.3, 5.6], "RPBE": [1.16, 1.0, 3.1, 4.6], "bonds_at_the_saddle": "C–F 2.10 Å", "log10_prefactor": 13.3}, {"step": "CCF2* → CCF* + F*", "times": "2", "rev-vdW-DF2": [-0.26, 0.69, 5.6, 6.8, 7.7], "r²SCAN+rVV10": [-0.36, 0.71, 5.3, 6.6, 7.5], "optB88-vdW": [-0.33, 0.61, 6.5, 7.5, 8.3], "RPBE": [0.79, 4.5, 6.0, 7.0], "bonds_at_the_saddle": "C–F 1.83 Å", "log10_prefactor": 12.9}, {"step": "CCF* → CF* + C*", "times": "2", "rev-vdW-DF2": [-0.8, 0.99, 2.9, 4.7, 6.0], "r²SCAN+rVV10": [-0.94, 0.96, 3.2, 4.9, 6.2], "optB88-vdW": [-0.71, 1.05, 2.3, 4.2, 5.5], "RPBE": [-0.77, 0.99, 2.9, 4.7, 6.0], "bonds_at_the_saddle": "C–C 1.92 Å", "log10_prefactor": 13.4}, {"step": "CO* + O* → CO2*", "times": "2", "rev-vdW-DF2": [0.86, 0.95, 2.3, 4.0, 5.2], "r²SCAN+rVV10": [0.84, 1.04, 1.4, 3.3, 4.6], "optB88-vdW": [0.95, 1.0, 1.4, 3.2, 4.5], "RPBE": [1.14, 1.14, -0.6, 1.6, 3.1], "bonds_at_the_saddle": "C–O 1.71 Å", "log10_prefactor": 12.4}, {"step": "CO2* → CO2(g)", "times": "2", "rev-vdW-DF2": [0.3, 0.3, 13.0, 13.1, 13.1], "r²SCAN+rVV10": [0.59, 0.59, 10.5, 11.6, 12.3], "optB88-vdW": [0.24, 0.24, 13.0, 13.1, 13.1], "RPBE": [-0.64, 0.0, 13.0, 13.1, 13.1], "log10_prefactor": 15.7}, {"step": "C* + F* → CF*", "times": "3", "rev-vdW-DF2": [0.0, 1.31, -0.9, 1.5, 3.2], "r²SCAN+rVV10": [1.54, -3.4, -0.5, 1.5], "optB88-vdW": [0.03, 1.32, -1.0, 1.5, 3.2], "RPBE": [-0.1, 1.24, -0.1, 2.2, 3.8], "bonds_at_the_saddle": "C–F 1.84 Å", "log10_prefactor": 13.0}, {"step": "F* + H* → HF*", "rev-vdW-DF2": [0.46, 0.9, 4.2, 5.8, 7.0], "r²SCAN+rVV10": [0.71, 1.11, 1.9, 3.9, 5.4], "optB88-vdW": [0.47, 0.92, 4.0, 5.6, 6.8], "RPBE": [0.82, 5.1, 6.5, 7.6], "bonds_at_the_saddle": "F–H 1.29 Å", "log10_prefactor": 13.7}, {"step": "HF* → HF(g)", "rev-vdW-DF2": [0.18, 0.18, 11.1, 11.3, 11.4], "r²SCAN+rVV10": [0.25, 0.25, 10.4, 10.7, 10.9], "optB88-vdW": [0.2, 0.2, 10.9, 11.1, 11.3], "RPBE": [0.04, 0.04, 12.6, 12.5, 12.5], "log10_prefactor": 12.9}, {"step": "Ir* → Ir(s)", "values": "as above"}]}, "by_thermodynamics": {"about": "Each reactant's most favourable overall reaction by itself or with the film, whatever its rate, among the calculated solids and this network's gases, by rev-vdW-DF2's free energy at 300 °C.", "Ir(hfac)(CO)2": {"reaction": "Ir(hfac)(CO)2(g) → 5/6 IrF6(s) + 1/6 Ir(s) + 5 C(s) + 2 CO2(g) + HF(g)", "electronic energy, and free energy at 200, 300 and 400 °C with each gas at 1 bar, in eV": {"rev-vdW-DF2": [-0.59, -1.8, -2.03, -2.26], "r²SCAN+rVV10": [-0.62, -1.82, -2.05, -2.28], "optB88-vdW": [-0.9, -2.1, -2.33, -2.56], "RPBE": [0.02, -1.19, -1.42, -1.65]}, "agreement": "The functionals agree on the sign at 300 °C, where they differ by up to 0.91 eV, or 46% of its mean size."}, "SiH4": {"reaction": "3 Ir(s) + SiH4(g) → Ir3Si(s) + 2 H2(g)", "electronic energy, and free energy at 200, 300 and 400 °C with each gas at 1 bar, in eV": {"rev-vdW-DF2": [-1.64, -2.15, -2.25, -2.35], "r²SCAN+rVV10": [-1.76, -2.28, -2.37, -2.47], "optB88-vdW": [-1.45, -1.97, -2.06, -2.16], "RPBE": [-1.46, -1.98, -2.08, -2.18]}, "agreement": "The functionals agree on the sign at 300 °C, where they differ by up to 0.31 eV, or 14% of its mean size."}}, "decomposition_in_the_gas": {"method": "Single points in Gaussian bases in our DFT code, on PBE0-D3(BJ) structures, for the single steps that a search with the learned potential OrbMol-v2 found likeliest. Saddles have transition-state theory's rates, and bonds that break without one a ceiling, from rejoining at every collision. The rates are for 10 Pa of the vapour in 100 Pa of N2, and are forward ones alone, so less is lost where the products rejoin. Surfaces, chains and routes of several steps aren't counted, and can be far faster. Against 5 measured rates of silanes' and aluminium alkyls' eliminations at high pressure, the rates were off by a mean factor of 18.1 in ωB97M-V, 19.8 in PBE0-D3(BJ) and 86.0 in r²SCAN-D4. As free-energy barriers, in ωB97M-V, 8 differences between them of over 0.2 eV (0.68 on average) were 29% off, and 100% had the right sign. So ωB97M-V missed our pass mark (tenfold, with differences under 50% off and 85% right in sign). No transition metal's rate was checked, nor the slowing at low pressure. These rates aren't in the simulation.", "Ir(hfac)(CO)2": {"fastest_at_400_°C": "Ir(hfac)(CO)2 → Ir(hfac)(CO) + CO", "log10 of a ceiling on the calculated channels' forward rate per second at 200, 300 and 400 °C": {"ωB97M-V": [-11.9, -6.6, -2.9], "PBE0-D3(BJ)": [-14.6, -9.0, -4.9], "r²SCAN-D4": [-12.3, -7.7, -4.5], "ωB97M(2)": [-13.8, -8.2, -4.3], "CCSD(T)": [-13.0, -7.5, -3.6]}}, "SiH4": {"fastest_at_400_°C": "SiH4 → SiH2 + H2", "doubts": ["This molecule is one of the check's. At 837 °C and high pressure, ωB97M-V's rate for single molecules is 7.4 times too slow."], "log10 of the calculated channels' forward rate per second at 200, 300 and 400 °C": {"ωB97M-V": [-13.9, -9.4, -6.3], "PBE0-D3(BJ)": [-14.8, -10.2, -6.9], "r²SCAN-D4": [-15.2, -10.5, -7.2], "ωB97M(2)": [-14.9, -10.2, -7.0], "CCSD(T)": [-14.4, -9.8, -6.7]}}}}, "simulated_growth": {"about": "Simulated every 25 °C. Growth is the metal's atoms a nm² in the last cycle, and counts from 0.15. It's unlimited, as in chemical vapour deposition, if it's over 30 or if a dose of the precursor by itself still deposits over a quarter as much after 200 to 1,900 s of it, on the shared steps, which lack any traps or routes that this cycle's add. That deposit may then still be changing, by tenfold or more. What one reactant deposits otherwise is named at about that share, and etching is a net loss of the metal. Such rates assume an endless supply of gas. Self-limited growth needn't be saturated, since the cycle may clear the residues that stop a reactant by itself. A window is where growth is self-limited, the metal's share of the deposit is within 9 at.% of the film's, the precursor doesn't go on depositing with its residues, and no foreign solid is named. One is named only if it's favoured at the end of every dose (in unlimited growth, of the precursor's), among the elements and the incomplete set of compounds, nearly all binary, that were calculated. The face also has to hold over one atom a nm² of each of its foreign elements, even if only in whole ligands, so a solid may be favoured within a window too. Of several, the one that gains most for each of its atoms is named, though another may be more stable. All four functionals put every checked deposition from a halide, a carbonyl or RuO4 too far uphill, by about half of its enthalpy's mean size, so a lack of growth, or etching, may be false even where they agree.", "doubt": "The precursor's carbon has no sink in the model's main runs, so any that stays shuts the face, and limits the growth by assumption. A lack of deposition by the precursor alone, or a window's upper end, is therefore no sign that it's stable. In the other limit, if its carbon can also become graphite with no barrier, which may be too easy, the precursor alone still stops up to 650 °C in rev-vdW-DF2. Other residues, or fragments that don't reach bare C, can still shut the face, so that is no sign of stability either.", "rev-vdW-DF2": {"outcomes": {"50 to 650 °C": "no growth of Ir, with solid Si favoured"}, "°C": [100, 150, 200, 250, 300, 350, 400], "Ir in a cycle": [0, 0, 0, 0, 0, 0, 0], "Ir from the precursor alone, with no sink for its carbon": [0, 0, 0, 0, 0, 0, 0], "Ir from the precursor alone, if its residues can form solids, and its carbon graphite, with no barrier": [0, 0.01, 0, 0, 0, 0, 0], "C left in broken ligands by its first dose": [9.4, 9.5, 10, 11, 10, 10, 10], "at_400_°C_where_the_cycles_give_no_growth": {"left_on_each_nm2": {"Si*": 18, "CF*": 9.5, "C*": 0.25, "CCF*": 0.25}, "most_limiting_step": "The face is still slowly filling with C, of which the doses remove less than they bring."}}, "r²SCAN+rVV10": {"outcomes": {"50 °C": "no growth of Ir, with solid SiO2 favoured", "75 to 100 °C": "no growth of Ir, with solid Si favoured", "125 °C": "no growth of Ir, with solid SiO2 favoured", "150 to 650 °C": "no growth of Ir, with solid Si favoured"}, "°C": [100, 150, 200, 250, 300, 350, 400], "Ir in a cycle": [0, 0, 0, 0, 0, 0, 0], "Ir from the precursor alone, with no sink for its carbon": [0, 0.0055, 0, 0, 0, 0, 0], "Ir from the precursor alone, if its residues can form solids, and its carbon graphite, with no barrier": [0, 0, 0, 0, 0, 0, 0], "C left in broken ligands by its first dose": [8.6, 8.9, 9.7, 9.9, 10, 10, 10], "at_400_°C_where_the_cycles_give_no_growth": {"left_on_each_nm2": {"Si*": 18, "CF*": 9.5, "CCF*": 0.4, "C*": 0.14}, "most_limiting_step": "None was found within a few cycles, but making SiH4(g) → SiH* + 3 H* ten times faster both ways helps later. Over the last 20 of 200 more cycles the mean growth is 1.6e-07 with that haste, and 9.3e-08 without. No other step was followed so long."}}, "optB88-vdW": {"outcomes": {"50 °C": "no growth of Ir, with solid SiO2 favoured", "75 to 650 °C": "no growth of Ir, with solid Si favoured"}, "°C": [100, 150, 200, 250, 300, 350, 400], "Ir in a cycle": [0, 0, 0, 0, 0, 0, 0], "Ir from the precursor alone, with no sink for its carbon": [0, 0, 0, 0, 0, 0, 0], "Ir from the precursor alone, if its residues can form solids, and its carbon graphite, with no barrier": [0, 0, 0, 0, 0, 0, 0], "C left in broken ligands by its first dose": [9.5, 9.4, 11, 11, 11, 11, 11], "at_400_°C_where_the_cycles_give_no_growth": {"left_on_each_nm2": {"Si*": 18, "CF*": 9.8, "CCF*": 0.34}}}, "RPBE": {"outcomes": {"50 °C": "no growth of Ir, with solid SiO2 favoured", "75 to 650 °C": "no growth of Ir, with solid Si favoured"}, "°C": [100, 150, 200, 250, 300, 350, 400], "Ir in a cycle": [0, 0, 0, 0, 0, 0, 0], "Ir from the precursor alone, with no sink for its carbon": [0, 0, 0, 0, 0, 0, 0], "Ir from the precursor alone, if its residues can form solids, and its carbon graphite, with no barrier": [0, 0, 0, 0, 0, 0, 0], "C left in broken ligands by its first dose": [6.1, 8.7, 9.3, 10, 9.7, 8.9, 8.4], "at_400_°C_where_the_cycles_give_no_growth": {"left_on_each_nm2": {"Si*": 17, "CF*": 9.9, "C*": 0.23}}}, "rev-vdW-DF2, if every adsorbate crowds every other": {"50 to 425 °C": "no growth of Ir, with solid C favoured", "450 to 500 °C": "no growth of Ir, with solid IrSi favoured", "525 °C": "no growth of Ir, with solid Ir4Si5 favoured", "550 to 600 °C": "no growth of Ir, with solid IrSi favoured", "625 °C": "no growth of Ir, with solid Ir3Si4 favoured", "650 °C": "no growth of Ir, with solid Ir4Si5 favoured"}}, "one_simulated_cycle": {"about": "Cycle 100 of rev-vdW-DF2's simulation at 400 °C, on each nm². Only the largest amounts are given.", "doses": [{"dose": "Ir(hfac)(CO)2", "gases_given_off_less_taken_up": {}, "left_after_its_purge": {"Si*": 18, "CF*": 9.5, "C*": 0.25, "CCF*": 0.25}}, {"dose": "SiH4", "gases_given_off_less_taken_up": {}, "left_after_its_purge": {"Si*": 18, "CF*": 9.5, "C*": 0.25, "CCF*": 0.25}}]}, "simulated_window_up_to_400_°C": {"rev-vdW-DF2": "none", "r²SCAN+rVV10": "none", "optB88-vdW": "none", "RPBE": "none", "agreement": "No functional has one.", "rev-vdW-DF2, if every adsorbate crowds every other": "none", "rev-vdW-DF2, if the steps whose tops weren't found have no barrier": "none"}}